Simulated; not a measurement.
{"formula": "TlSb2Cl7", "space_group": "P-1", "property": "Mössbauer parameters", "of": {"nucleus": "121Sb"}, "method": {"name": "r²SCAN+rVV10", "program": "dft", "known_error": "In our tests its isomer shifts missed 16 measured ones by 0.5 mm/s on average, and its quadrupole couplings missed 83 measured ones of various elements, three of them Sb's, by 10% in the median."}, "notes": ["The parameters are for atoms at rest. Velocities are for the γ ray of 37.13 keV. The coupling is eQVzz, for the ground level's tabulated quadrupole moment Q of −543 mb (Stone, IAEA, INDC(NDS)-0833, 2021). A site's number counts its element's sites in the structure's order.", "The isomer shift is against InSb, from the density at the nucleus by a straight line that is fitted to the measured shifts of 16 sites. In our tests that line put InSb itself at +0.47 mm/s, and not at zero. How well it ranks similar crystals hasn't been tested.", "Spin–orbit coupling is left out, which can move the gradients at and beside Tl and Sb. In our tests it moved some heavy elements' by next to nothing, and Bi's in Bi₂Se₃ by over half.", "The remaining notes are on the crystal's structure and ground state.", "Without spin–orbit coupling, the gap in r²SCAN+rVV10 of a halide of Tl or Pb is typically about 10% too narrow.", "With spin–orbit coupling a gap in r²SCAN+rVV10 is usually too narrow, so it needn't be nearer the real one than the gap without."], "structure": {"cell": {"a": 6.793, "b": 8.869, "c": 10.587, "alpha": 76.16, "beta": 74.45, "gamma": 73.47}, "sites": [["Tl", "2i", 0.0927, 0.1717, 0.1401], ["Sb", "2i", 0.2963, 0.643, 0.1517], ["Sb", "2i", 0.4682, 0.2532, 0.5021], ["Cl", "2i", 0.0815, 0.2507, 0.8108], ["Cl", "2i", 0.222, 0.334, 0.3371], ["Cl", "2i", 0.2526, 0.5041, 0.9834], ["Cl", "2i", 0.2646, 0.8495, 0.3311], ["Cl", "2i", 0.2981, 0.9483, 0.624], ["Cl", "2i", 0.3227, 0.5628, 0.6374], ["Cl", "2i", 0.3536, 0.8688, 0.9737]], "relaxed_in": "r²SCAN+rVV10", "starting_structure": "a guess, made by putting other elements into another crystal's structure, and relaxing or resizing it with learned potentials"}, "values": {"sites": {"Sb1": {"isomer_shift_mm_per_s": -7.95, "quadrupole_coupling_mm_per_s": 7.93, "Vzz_1e21_V_per_m2": -18.1, "asymmetry": 0.21, "Vzz_axis": "at 47° to its shortest bond (to Cl)"}, "Sb2": {"isomer_shift_mm_per_s": -7.88, "quadrupole_coupling_mm_per_s": 7.78, "Vzz_1e21_V_per_m2": -17.8, "asymmetry": 0.2, "Vzz_axis": "at 43° to its shortest bond (to Cl)"}}, "mean_isomer_shift_mm_per_s": -7.92}, "ground_state": {"method": "r²SCAN+rVV10", "program": "dft", "energy_above_hull_meV_per_atom": 3, "magnetic_order": "none"}, "notes_on_the_results": {"notes": ["By Löwdin's projections, Sb1's valence shell holds 1.89 s and 2.00 p electrons, of which the p orbital along the axis of Vzz holds 0.76 electrons, and the two across it 0.62 each on average; Sb2's valence shell holds 1.89 s and 2.00 p electrons, of which the p orbital along the axis of Vzz holds 0.75 electrons, and the two across it 0.63 each on average. These counts move charge from anions to cations, so they compare only between sites with like neighbours, and to about 0.03 electron. In our tests an imbalance of under 0.2 electron followed the gradient poorly. In a few test crystals an s electron was worth about −19 mm/s of shift, and a p electron +1."]}, "run_times": {"this_property": ["r²SCAN+rVV10 single point with electric field gradients (20 atoms, 72 k-points): 30 s on 16 vCPUs (Intel Xeon).", "r²SCAN+rVV10 single point (20 atoms, 72 k-points): 32 s on 16 vCPUs (Intel Xeon).", "Together these used 17 vCPU-minutes."]}}